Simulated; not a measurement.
{"material": "amorphous As₂₃Ga₂₃Ge₂₁Se₃₃", "family": "infrared chalcogenide glasses", "design": {"base": "Se", "second": "Ga", "second_percent": 23, "third": "As", "third_percent": 23, "fourth": "Ge", "fourth_percent": 21}, "nominal_atomic_percent": {"As": 23.0, "Ga": 23.0, "Ge": 21.0, "Se": 33.0}, "method": "A learned potential (a NEP) cooled 6 melts of about 100 atoms (starting temperature 1200 K) at 0.7 K/ps, under 0.3 GPa, and another, PET-MAD, annealed them. r²SCAN+rVV10 then relaxed each glass's atoms and volume at 0 K. The melts were cooled under a load, which was chosen to bring six trial glasses near their measured densities. So fast a quench leaves more disorder than a real glass has, and the composition may really crystallise or unmix. VASP then calculated the cells in r²SCAN+rVV10 at one k-point, without spin. A learned potential proposes how the ions follow a strain or a field, and directions in which it slides are pinned. That can leave one cell's modulus a fifth too high. The moduli are Voigt's averages, an upper bound. Neighbours are counted within 0.4 Å of the sum of their covalent radii but not across four-membered rings, and their means are over the atoms. The mean bond length averages each kind of bond's median. The formation energy is from the elements' crystals and molecules, with no correction. The electrons' responses are plain r²SCAN's. The spectrum is of independent electrons on a finer mesh, with the empty bands raised by HSE06's shift. Tauc's line is fitted where α is 100,000 to 400,000 per cm. The index is at 1550 nm, from that spectrum alone. The index leaves out the defects' absorption, below the Tauc gap or under 0.25 eV in r²SCAN. A nearly gapless cell's index can be a fifth from the others'.", "check_against_measurements": {"summary": "Against measurements on chalcogenide films and glasses, this method's mean error, and its root-mean-square error in a change, were: density 3% low and 4% (32 cases, and 1 with no value); Young's modulus 14% low and 20% (32 cases); index 7% high and 11% (18 cases); dielectric constant κ 4% high and 24% (8 cases, and 2 with no value); Tauc gap 22% low and 29% (27 cases). Over amorphous materials of all sorts, they were 1% high and 2% for 50 bond lengths, and 1% high and 13% for 53 coordination numbers. Between like materials the Tauc gap did no better than predicting no change. There were too few cases to judge dielectric constant κ. No formation energy or thermal conductivity was compared.", "properties": {"density": {"bar": "met", "least_change_taken_as_resolved": "10%"}, "Young's modulus": {"bar": "missed, with an error in a change of 20%, against a bar of 13% and 44% for predicting no change", "least_change_taken_as_resolved": "22%"}, "refractive index": {"bar": "missed, with an error in a change of 11%, against a bar of 3.5% and 22% for predicting no change", "least_change_taken_as_resolved": "13%"}, "mean bond length": {"bar": "missed, with an error in a change of 2.7% among films, against a bar of 2% and 22% for predicting no change", "least_change_taken_as_resolved": "4%"}, "mean coordination number": {"bar": "missed, with an error in a change of 13% (15% among films), against a bar of 10% and 69% for predicting no change", "least_change_taken_as_resolved": "17%"}}, "failed": {"Tauc gap, between like materials": "an error in a change of 29%, against a bar of 9% and 24% for predicting no change"}}, "remarks": ["Tauc's line is fitted to the cells' mean r²SCAN spectrum of independent electrons, raised by that much, where α is 100,000 to 400,000 cm⁻¹."], "density_g_per_cm3": {"mean": 4.94, "standard_error": 0.028, "cells": 6}, "youngs_modulus_gpa": {"mean": 44.357, "standard_error": 1.734, "cells": 6}, "refractive_index": {"mean": 3.517, "standard_error": 0.063, "cells": 4}, "static_dielectric_constant": {"mean": 16.587, "standard_error": 0.395, "cells": 4}, "tauc_gap_ev": {"mean": 0.994, "standard_error": 0.048, "cells": 4}, "mean_coordination": {"mean": 3.327, "standard_error": 0.013, "cells": 6}, "mean_bond_length_angstrom": {"mean": 2.468, "standard_error": 0.002, "cells": 6}, "formation_energy_ev_per_atom": {"mean": -0.234, "standard_error": 0.004, "cells": 6}, "neighbours": {"As": {"As": {"number": 1.029, "median_distance_angstrom": 2.476}, "Ga": {"number": 0.862, "median_distance_angstrom": 2.469}, "Ge": {"number": 1.268, "median_distance_angstrom": 2.479}, "Se": {"number": 0.072, "median_distance_angstrom": 2.428}}, "Ga": {"As": {"number": 0.862, "median_distance_angstrom": 2.469}, "Ga": {"number": 0.101, "median_distance_angstrom": 2.432}, "Ge": {"number": 0.283, "median_distance_angstrom": 2.471}, "Se": {"number": 2.717, "median_distance_angstrom": 2.457}}, "Ge": {"As": {"number": 1.389, "median_distance_angstrom": 2.479}, "Ga": {"number": 0.31, "median_distance_angstrom": 2.471}, "Ge": {"number": 1.0, "median_distance_angstrom": 2.504}, "Se": {"number": 1.103, "median_distance_angstrom": 2.462}}, "Se": {"As": {"number": 0.051, "median_distance_angstrom": 2.428}, "Ga": {"number": 1.894, "median_distance_angstrom": 2.457}, "Ge": {"number": 0.702, "median_distance_angstrom": 2.462}}}, "spectrum": {"note": "Near and below the gap it includes the defect states that so fast a quench leaves.", "photon_energy_ev": [0.5, 1.0, 1.5, 2.0, 2.5, 3.0, 3.5, 4.0], "epsilon_2": [0.221, 1.558, 3.552, 5.528, 8.152, 9.922, 11.669, 12.575]}, "notes_on_the_results": {"remarks": ["HSE06's highest filled and lowest empty levels at Γ, which may be a defect's, lie 0.56, 0.67, 0.85, 0.89 eV apart in the cells. It puts the six levels on each side of the gap 0.37 eV further apart, on average, than r²SCAN does.", "The cells' own indices are 3.458, 3.630, 3.609, 3.363, and those cells' mean density is 4.962 g/cm³."]}, "run_times": ["melt and quench on a learned NEP in LAMMPS, and an anneal on PET-MAD-S 1.6, 6 runs (100 atoms): 996 to 1,182 s each on 4 vCPUs (AMD EPYC).", "r²SCAN+rVV10 relaxation in VASP, 6 runs (100 atoms): 388 to 793 s each on 16 vCPUs (AMD EPYC, Intel Xeon).", "r²SCAN response to a field in VASP, 4 runs (100 atoms): 1,309 to 1,713 s each on 16 vCPUs (AMD EPYC).", "r²SCAN+rVV10 force constants in VASP, 4 runs (100 atoms): 352 to 1,082 s each on 16 vCPUs (AMD EPYC, Intel Xeon).", "r²SCAN+rVV10 elastic constants in VASP, 6 runs (100 atoms): 592 to 1,141 s each on 16 vCPUs (AMD EPYC).", "HSE06 levels in VASP, 4 runs (100 atoms): 139 to 190 s each on 16 vCPUs (AMD EPYC).", "r²SCAN optical spectrum in VASP, 4 runs (100 atoms): 360 to 567 s each on 16 vCPUs (AMD EPYC)."]}